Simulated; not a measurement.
{"formula": "Ra3NpO6", "space_group": "C2/m", "property": "relaxed structure and formation energy", "method": {"name": "r²SCAN+U (U = 1 eV on Np)", "program": "dft", "known_error": "On 18 oxides and halides of Np and Pu in our tests, each left out of the fit of its elements' energies, it missed measured formation enthalpies by 0.04 eV per atom on average, but, partly against estimated enthalpies, it put some halides 0.05 to 0.27 too low."}, "notes": ["DFT took every step of the relaxation. No distortion of lower symmetry was looked for, except any that an order of spins or orbitals brings, so the crystal may be unstable against one.", "The values with spin–orbit coupling rest on a further run, with no atom moved and the spins started along c. All the others leave it out.", "The hull is built from a list of measured and predicted phases of these elements, in the same method. Most of those were relaxed by a learned potential and then loosely by DFT, which in a few left the potential's cell as it was.", "The energies of the metals with a U, and of O₂, F₂ and Cl₂, each have a shift that is fitted to measured formation enthalpies.", "A label such as Ra1 counts that element's sites, in the structure's order.", "The formation energy is relative to bcc Ra, Np's fitted energy and O₂'s fitted energy.", "Our list of phases has no other structure of this formula, so none was compared.", "Nearly all the compounds of Ra from which the hull is built are copies of like elements' compounds, so a missing competing phase is likelier than usual.", "The moments on neptunium are the spins alone, without the orbital moment, which opposes the spin and is usually as large or larger. The real moments on neptunium, and their order, may be quite different, or they may vanish.", "Radium and neptunium have no stable isotopes, so this crystal is radioactive.", "Its gap is called direct or indirect in the zone of the magnetic cell, which is twice as large as the crystal's primitive cell and folds its bands.", "The formation energy isn't corrected for spin–orbit coupling.", "In our tests on NpO₂ and PuO₂, the gap in r²SCAN+U was 0.9 to 1.4 eV too narrow (against the measured gaps in McCleskey et al., J. Appl. Phys. 113, 013515, 2013).", "With spin–orbit coupling a gap in r²SCAN+U is usually too narrow, so it needn't be nearer the real one than the gap without.", "r²SCAN+U can choose the wrong magnetic order, or give one to a crystal that really has none."], "caution": "Some of these results are doubtful; see the notes after them.", "structure": {"cell": {"a": 11.099, "b": 6.422, "c": 6.614, "beta": 123.91}, "sites": [["Ra", "2a", 0, 0, 0], ["Ra", "4i", 0.245, 0, 0.7282], ["Np", "2d", 0, 0.5, 0.5], ["O", "4i", 0.2913, 0, 0.1875], ["O", "8j", 0.0634, 0.2735, 0.3517]], "relaxed_in": "r²SCAN+U (U = 1 eV on Np)", "before_relaxation": {"source": "a guess, made by putting other elements into another crystal's structure, with its cell estimated from like compounds, by learned potentials and a fit to DFT's volumes", "space_group": "C2/m", "cell": {"a": 10.854, "b": 6.47, "c": 6.637, "beta": 123.53}, "sites": [["Ra", "2a", 0, 0, 0], ["Ra", "4i", 0.2461, 0, 0.7262], ["Np", "2d", 0, 0.5, 0.5], ["O", "4i", 0.2885, 0, 0.1769], ["O", "8j", 0.067, 0.2717, 0.351]]}}, "values": {"formation_energy_eV_per_atom": -3.067, "energy_above_hull_meV_per_atom": 0, "band_gap_eV": 2.94, "gap_is_direct": true, "least_direct_gap_eV": 2.94, "density_g_per_cm3": 8.58, "volume_Å3_per_atom": 19.56, "magnetic_order": "antiferromagnetic", "kind_of_order_is_decided_in_this_method": true, "net_moment_μB_per_formula_unit": 0.0, "band_gap_with_spin_orbit_eV": 2.39, "dimensions_of_bonding": 3, "is_polar": false, "nearest_neighbours_Å": {"Np–O": 2.07, "Ra–O": 2.68}, "neighbours": {"Ra1": "6 O (4 at 2.68 and 2 at 2.74 Å) [RaO₆ octahedron, angles 82 to 98°]", "Ra2": "7 O (3 at 2.78, 2 at 2.86 and 2 at 3.32 Å) [2 more O at 3.61 Å]", "Np": "6 O (2 at 2.07 and 4 at 2.08 Å) [NpO₆ octahedron]", "O1": "1 Np at 2.07 Å and 4 Ra (1 at 2.74, 1 at 2.78 and 2 at 3.32 Å)", "O2": "1 Np at 2.08 Å and 3 Ra (1 at 2.68, 1 at 2.78 and 1 at 2.86 Å)"}, "shortest_distances_of_other_pairs_Å": {"Ra–Np": 3.88, "Ra–Ra": 3.98}, "lowest_mixture_of_other_formulas": [{"formula": "Ra2NpO5", "space_group": "C2/c", "share_of_atoms": 0.8, "formation_energy_eV_per_atom": -3.126, "structure_is_by_analogy": true}, {"formula": "RaO", "space_group": "Fm-3m", "share_of_atoms": 0.2, "formation_energy_eV_per_atom": -2.601, "structure_is_by_analogy": true}], "energy_above_that_mixture_meV_per_atom": -45}, "notes_on_the_results": {"notes": ["The lowest orders that were compared lie within 1 meV per magnetic atom of each other, so in this method the crystal would order only below about 10 K, if at all, unless other pairs of spins couple more strongly.", "Through its 6 O, Ra1 shares edges with 6 Ra, and corners with 2 Ra (Ra–O–Ra 93°) and 6 Np. Through its 7 O, Ra2 shares edges with 7 Ra and 3 Np, and corners with 3 Ra and 1 Np. Through its 6 O, Np shares edges with 6 Ra, and corners with 8 Ra.", "The relaxed crystal is itself among the listed phases, one built by analogy with a form of Ba₃NpO₆.", "Occupations of the f shells' natural orbitals, out of 1 for each spin, with U = 1 eV on Np: Np, majority 1.00, 0.38, 0.37, 0.36, 0.13 × 2, 0.12 and minority 0.27, 0.26 × 2, 0.13, 0.12 × 2, 0.00. These 5f orbitals are found without spin–orbit coupling, which would mix them, so the real states are combinations of them.", "The electrons with a U may settle in several states, and this is the lowest that a search found in this cell."]}, "run_times": {"relaxation_and_ground_state": ["r²SCAN+U single point, 11 runs: from 21 s (10 atoms, 48 k-points, light settings) to 65 s (20 atoms, 24 k-points, spin-polarised, light settings) on 4 vCPUs (Intel Xeon), summing to 7.9 min.", "r²SCAN+U single point, 6 runs (spin-polarised): from 18 s (20 atoms, 24 k-points, light settings) to 66 s (20 atoms, 108 k-points) on 16 vCPUs (Intel Xeon), summing to 3.5 min.", "r²SCAN+U search for the lowest filling of the orbitals, 2 runs (spin-polarised, light settings): 26 s (20 atoms, 9 k-points) and 2.0 min (10 atoms, 16 k-points) on 4 vCPUs (Intel Xeon).", "r²SCAN+U relaxation (10 atoms, 48 k-points, spin-polarised, 6 steps): 60 s on 16 vCPUs (Intel Xeon).", "r²SCAN+U single point with band energies, 3 runs (20 atoms, spin-polarised): from 24 s (18 k-points, bands at 9 k-points) to 94 s (108 k-points, bands at 78 k-points) on 16 vCPUs (Intel Xeon), summing to 2.6 min.", "r²SCAN+U+SOC single point with band energies, 2 runs (20 atoms, 18 k-points): 4.4 min (bands at 9 k-points) and 24 min (with a search for the band edges over many further k-points) on 16 vCPUs (Intel Xeon).", "Together these used 10 vCPU-hours."]}}